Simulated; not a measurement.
{"formula": "RbH3As4O12", "space_group": "P1", "property": "Bader charges", "method": {"name": "r²SCAN, with Bader's analysis of the density", "program": "our DFT code", "known_error": "In our tests on over 100 crystals, our DFT code's and VASP's mean charges of an element differed by 0.01 e in the median, and by about 0.3 e at most, in perchlorates, where our DFT code's match a calculation with all the electrons."}, "notes": ["Sites are numbered by element in the order of the structure's list, and are given only where an element's atoms differ by 0.05 e or more.", "A Bader charge is not an oxidation state: in a salt it's usually smaller, and in an alloy it also counts how the atoms share the space.", "Our own script averages the atoms' charges, and gives any maximum of the density on a bond between two like atoms of a non-metal or metalloid to those atoms.", "The remaining notes are on the crystal's structure and ground state.", "The gap in r²SCAN is typically 20 to 30% too narrow, by our tests."], "values": {"mean_charges_e": {"Rb": 0.92, "H": 0.65, "As": 2.87, "O": -1.2}, "charges_of_unlike_sites_e": {"As1": 2.84, "As2": 2.9, "As3": 2.9, "As4": 2.86}, "mean_basin_volumes_Å3": {"Rb": 26.5, "H": 1.6, "As": 6.7, "O": 15.7}}, "structure": {"cell": {"a": 5.185, "b": 7.068, "c": 7.826, "alpha": 116.52, "beta": 94.66, "gamma": 95.34}, "sites": [["Rb", "1a", 0.0024, 0.0014, -0.0014], ["H", "1a", 0.4884, 0.0451, 0.7038], ["H", "1a", 0.506, 0.9439, 0.2956], ["H", "1a", 0.9766, 0.5196, 0.0199], ["As", "1a", 0.1476, 0.3575, 0.6896], ["As", "1a", 0.3971, 0.6832, 0.5677], ["As", "1a", 0.5955, 0.305, 0.4367], ["As", "1a", 0.8425, 0.6319, 0.3197], ["O", "1a", 0.0921, 0.3468, 0.8891], ["O", "1a", 0.1082, 0.7732, 0.4886], ["O", "1a", 0.2191, 0.6193, 0.7361], ["O", "1a", 0.3113, 0.4109, 0.3783], ["O", "1a", 0.4136, 0.2327, 0.6071], ["O", "1a", 0.498, 0.0473, 0.2448], ["O", "1a", 0.4942, 0.9428, 0.7562], ["O", "1a", 0.581, 0.7602, 0.3955], ["O", "1a", 0.6863, 0.5807, 0.622], ["O", "1a", 0.7751, 0.3697, 0.2637], ["O", "1a", 0.8882, 0.2178, 0.51], ["O", "1a", 0.8906, 0.649, 0.1163]], "relaxed_in": "r²SCAN", "starting_structure": "a calculated one from the Materials Project"}, "ground_state": {"method": "r²SCAN", "program": "our DFT code", "energy_above_hull_meV_per_atom": 0, "magnetic_order": "none"}, "notes_on_the_results": {"notes": ["The basins leave out 3% of the cell, where the density is under 0.001 electrons per bohr³."]}, "run_times": {"this_property": ["Our DFT code, r²SCAN single point with Bader charges (20 atoms, 160 k-points): 25 s on 16 vCPUs (Intel Xeon)."]}}